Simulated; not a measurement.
{"formula": "CaCoO3", "space_group": "C2/c", "property": "band gap", "method": {"name": "HSE06, without phonons or spin–orbit coupling", "program": "dft", "known_error": "In our tests HSE06 left no gap in two magnets that are measured to have one of about 1 eV or more."}, "notes": ["The calculation keeps the crystal's symmetry, so it could miss a gap that needs orbitals or charges to order, or atoms to pair.", "The remaining notes are on the crystal's structure and ground state.", "r²SCAN+U can choose the wrong magnetic order, or give one to a crystal that really has none."], "caution": "The crystal's structure or ground state is in some doubt; see the notes after the results.", "values": {"band_gap_eV": 0.0, "sizes_of_the_largest_moments_within_atomic_spheres_μB": {"Co": 2.4, "O": 0.15}}, "structure": {"cell": {"a": 9.147, "b": 5.426, "c": 5.166, "beta": 123.7}, "sites": [["Ca", "4e", 0, 0.2399, 0.25], ["Co", "4c", 0.25, 0.25, 0], ["O", "4e", 0, 0.8136, 0.25], ["O", "8f", 0.225, 0.4395, 0.6958]], "relaxed_in": "r²SCAN+U (U = 2.3 eV on Co)", "starting_structure": "a calculated one from the Alexandria database"}, "ground_state": {"method": "r²SCAN+U", "program": "dft", "energy_above_hull_meV_per_atom": 115, "band_gap_eV": 0.0, "magnetic_order": "antiferromagnetic", "kind_of_order_is_decided_in_this_method": false}, "notes_on_the_results": {"notes": ["The valence and conduction bands overlap, by at least 0.28 eV.", "The remaining notes are on the crystal's structure and ground state.", "Another structure of this formula, one from Alexandria in space group P-1, lies 14 meV per atom below the crystal.", "The magnetic order is undecided, since the lowest states are too close to rank with confidence.", "In its magnetic order, a distortion shifts atoms by up to 0.06 Å, which is averaged out in the structure that is given.", "The crystal comes out as a metal with its U, which suits insulators: a U favours moments, and an order of charges or orbitals that would open a gap can be missed."]}, "run_times": {"this_property": ["HSE06 single point with band energies, 2 runs (40 atoms, 48 k-points, bands at 9 k-points, spin-polarised): 3.0 to 3.9 min each on 32 vCPUs (Intel Xeon).", "PBEsol+U single point, 2 runs (40 atoms, 8 k-points, spin-polarised): 14 to 27 s each on 4 vCPUs (Intel Xeon).", "PBEsol+U search for the lowest filling of the orbitals (40 atoms, 8 k-points, spin-polarised, light settings): 2.7 min on 4 vCPUs (Intel Xeon).", "Together these used 3.9 vCPU-hours."]}}